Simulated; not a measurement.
{"formula": "Sc2CrRe3", "space_group": "R-3m", "property": "plasma frequency and Fermi velocity", "method": {"name": "r²SCAN", "program": "The DFT code and BoltzTraP2 26.3.1", "known_error": "In our tests on 28 metals, its plasma frequencies missed the measured ones by 13% in the median and were mostly too high, most of all in the magnets Fe and FeSn, at 1.7 and 2.6 times the measured."}, "notes": ["BoltzTraP2 interpolated the bands from 2128 irreducible k-points. The sums over the Fermi surface are at 300 K, without spin–orbit coupling. The plasma frequency is Drude's, unscreened. All electrons are taken to have one mean free path λ, which isn't calculated. Correlations that make electrons heavier are left out.", "These are the figures of the magnetic order that is given, and can change much with that order.", "The remaining notes are on the crystal's structure and ground state.", "r²SCAN puts the magnetic metals Cr, Fe and Co too low in energy beside many of their compounds, so one that has been made can seem unstable, most of all where that element is among its competing phases.", "r²SCAN can give a metal moments that are too large, or that the real one lacks, and can choose the wrong order."], "structure": {"cell": {"a": 5.192, "c": 12.94}, "sites": [["Sc", "6c", 0, 0, 0.3762], ["Cr", "3a", 0, 0, 0], ["Re", "9d", 0.5, 0, 0.5]], "relaxed_in": "r²SCAN", "starting_structure": "a calculated one from the Alexandria database"}, "values": {"plasma_frequency_eV": 3.94, "rms_fermi_velocity_1e5_m_per_s": 4.51, "resistivity_times_mean_free_path_1e-16_ohm_m2": 15.7, "lowest_plasma_frequency_eV": 1.84, "highest_plasma_frequency_eV": 4.65, "resistivity_times_mean_free_path_along_best_axis_1e-16_ohm_m2": 11.6, "resistivity_times_mean_free_path_along_worst_axis_1e-16_ohm_m2": 56.4}, "ground_state": {"method": "r²SCAN", "program": "dft", "energy_above_hull_meV_per_atom": 19, "magnetic_order": "antiferromagnetic"}, "notes_on_the_results": {"notes": ["The plasma frequency is 4.65 eV in the ab plane and 1.84 along c, with a root mean square of 3.94. On their own k-mesh, these sums have 0.49 states per eV and atom at the Fermi level.", "The resistivity times λ is 11.6 × 10⁻¹⁶ Ω m² in the ab plane and 56.4 along c, with a harmonic mean of 15.7."]}, "run_times": {"this_property": ["r²SCAN single point with band energies, 13 runs (12 atoms, 500 k-points, spin-polarised): from 24 s (bands at 48 k-points) to 88 s (bands at 320 k-points) on 16 vCPUs (Intel Xeon), summing to 13 min.", "BoltzTraP2, band interpolation and Boltzmann transport, 5 runs (12 atoms, 22 bands): from 6 s (132 irreducible k-points) to 38 s (2,128 irreducible k-points) on 4 vCPUs, summing to 71 s.", "Together these used 3.5 vCPU-hours."]}}